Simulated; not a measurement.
{"step": "CH2CHCH2* → CH2CHCH* + H*", "face": "Rh(211)", "about": "Part of a network of reactions for the thermal atomic layer deposition of Rh on itself. The slab was cut from the crystal at rev-vdW-DF2's lattice (a = 3.811 Å), and is 8.4 Å thick, with its lowest 50% of atoms held. It has (111) terraces three atoms wide, between (100) steps. In rev-vdW-DF2's tests of this slab with Cl, CO and an adatom, a finer k-mesh than the energies' moved an energy of adsorption by up to 0.02 eV (1.3%), a wider cell (where the site was the same) by 0.006 eV (0.4%), and more held layers by 0.03 eV (1.7%), where the percentages are of those energies' mean size. The clean slab has no moment in rev-vdW-DF2, but r²SCAN+rVV10 has a magnetic state that is 2 meV an atom lower, which isn't used.", "method": "Plane-wave PAW DFT in our DFT code. rev-vdW-DF2 made the structures and vibrations, from starts that learned potentials proposed, and r²SCAN+rVV10, optB88-vdW and RPBE are single points on those structures. optB88-vdW is close kin to rev-vdW-DF2, so their agreement shows little, and RPBE has no dispersion, so it binds large fragments too weakly. A star marks what is adsorbed. Each fragment is alone in its cell on a clean face, where a film that grows is crowded and rough. Energies are electronic, with no zero-point energy unless they say so. The slab is Rh72, with its lowest 36 atoms held, in a cell of 1.07 nm² by 25 Å, with a dipole correction. Its k-mesh is 2×2 shifted for structures and 3×3 for energies, which are extrapolated from a Gaussian smearing of 0.2 eV. Each energy had a search for lower electronic states. rev-vdW-DF2's also tested for a magnet, and the other methods have spin only where it found one. Wavenumbers are with the slab held still, so by the reduced mass the stretch of a bond to one of its atoms is too low, by up to about half where that atom is much the lighter. Reactants and products are each at their lowest found, and apart, from runs that aren't among those timed here. Atoms count as bonded within 1.22 times the sum of their covalent radii plus 0.1 Å, and hollows of different stacking aren't told apart.", "search": "The learned potential PET-MAD began 18 scans and 40 guesses with the bonds half made, and refined the lowest, which it also tried at 24 other places. Another learned potential climbed from 32 copies of the lowest tops. DFT tried 3 of the lowest paths, and a lower one may exist. Moves between sites and conformers are taken to be faster than the step. One calculator jumped between all these structures, which is the likely cause of any warning on its trajectory's energy.", "known_errors": ["Against 15 barriers of small molecules on Ru, Rh, Ir and NiAl, derived from measurements (three are those of functionals that match molecular beams, one of them RPBE), the mean absolute error was 0.41 eV (46% of the mean size) in rev-vdW-DF2, 0.50 (55%) in r²SCAN+rVV10, 0.35 (39%) in optB88-vdW and 0.16 (18%) in RPBE. On average rev-vdW-DF2 put the 7 from the gas 0.56 eV (77%) too low, the 5 splittings on the surface 0.29 eV (31%) too low and the 3 recombinations 0.28 eV (22%) too high. In rev-vdW-DF2, 29 differences between them of over 0.2 eV (0.87 on average) were 58% off, and 86% had the right sign. So rev-vdW-DF2 missed our pass mark (0.2 eV and 25%, with differences under 50% off and 85% right in sign). RPBE met it. Trends between faces are barely tested. No measured case had a halogen, a precursor or a large ligand, or was on Mo or a silicide.", "A random 162 steps were searched again on PET-MAD alone, about three times as hard and from another seed. In rev-vdW-DF2 its top was over 0.1 eV lower (about 14% of a typical barrier) in 24, and that much higher in 11. Only 10 of the lower ones were converged saddles that lead to the products, and those were at most 0.5 eV lower.", "As a test of the program alone, VASP made r²SCAN+rVV10 single points on the same structures for 1099 steps of smaller fragments without spin. Its barriers differed from our DFT code's by a mean 0.004 eV (0.6% of their mean size), and by at most 0.03."], "outcome": "The top is a saddle that was converged on DFT's forces, with a negative curvature along its mode. DFT relaxations from its two sides gave the structures before and after it. Those could stop at 0.05 eV/Å, so either may be a shelf and no true minimum.", "top_above_the_reactants_eV": {"rev-vdW-DF2": 0.68, "r²SCAN+rVV10": 0.68, "optB88-vdW": 0.76, "RPBE": 0.85, "range": "0.17 eV, 23% of their mean size (0.08 eV without RPBE)"}, "reaction_energy_eV": {"rev-vdW-DF2": 0.26, "r²SCAN+rVV10": 0.17, "optB88-vdW": 0.36, "RPBE": 0.57, "range": "0.40 eV, 118% of their mean size (0.19 eV without RPBE)", "signs": "agree"}, "rates": {"about": "By transition-state theory, at kT/h over the highest in free energy of the top and the two sides, with no tunnelling, diffusion or count of equivalent paths. Where two fragments meet, a constant is per site, and is to be multiplied by both coverages. The adsorbate's atoms vibrate harmonically on a rigid slab, with imaginary modes and those under 50 cm⁻¹ raised to that, which understates the entropy of what is loosely bound.", "°C": [200, 300, 400], "forward": {"rev-vdW-DF2_zero_point_change_to_the_top_eV": -0.16, "rev-vdW-DF2_prefactor_over_the_top_at_300_°C_per_s": "1.2e+12", "log10_rate_constant_per_s": {"rev-vdW-DF2": [6.4, 7.4, 8.2], "r²SCAN+rVV10": [6.4, 7.4, 8.1], "optB88-vdW": [5.6, 6.7, 7.6], "RPBE": [4.6, 5.9, 6.9], "range": [1.8, 1.5, 1.3], "range_without_RPBE": [0.8, 0.7, 0.6]}}, "backward": {"rev-vdW-DF2_zero_point_change_to_the_top_eV": 0.0, "rev-vdW-DF2_prefactor_over_the_top_at_300_°C_per_s": "6.0e+12", "log10_rate_constant_per_s": {"rev-vdW-DF2": [8.3, 9.1, 9.7], "r²SCAN+rVV10": [7.2, 8.2, 8.9], "optB88-vdW": [8.4, 9.2, 9.8], "RPBE": [9.7, 10.3, 10.7], "range": [2.5, 2.1, 1.8], "range_without_RPBE": [1.2, 1.0, 0.9]}}}, "in_rev-vdW-DF2": {"apart": {"CH2CHCH2*": "C to 1 Rh (×2); C to 2 Rh", "CH2CHCH*": "C to 2 Rh; C to 1 Rh (×2)", "H*": "H to 2 Rh"}, "along_the_path": {"before": {"eV_against_the_top_on_the_structures_mesh": -0.35, "parting_C1–H2_Å": 1.15, "bonded": "C to 2 Rh; H to 1 Rh; C to 1 Rh (×2)"}, "top": {"eV_against_the_top_on_the_structures_mesh": 0.0, "parting_C1–H2_Å": 1.64, "bonded": "C to 2 Rh; H to 1 Rh; C to 1 Rh (×2)"}, "after": {"eV_against_the_top_on_the_structures_mesh": -0.46, "parting_C1–H2_Å": 2.71, "bonded": "C to 2 Rh; H to 2 Rh; C to 1 Rh (×2)"}}, "at_the_top": {"bonds_to_the_slab_Å": {"C1–Rh(s)": [2.04, 2.13], "H2–Rh(s)": [1.62], "C4–Rh(s)": [2.22], "C6–Rh(s)": [2.11]}, "own_bonds_Å": {"C1–H3": 1.1, "C1–C4": 1.42, "C4–H5": 1.1, "C4–C6": 1.47, "C6–H7": 1.1, "C6–H8": 1.1}, "bader_charge_e": -0.23, "bader_charges_e": {"C1": -0.21, "H2": -0.02, "H3": 0.07, "C4": -0.07, "H5": 0.04, "C6": -0.1, "H7": 0.04, "H8": 0.03}, "work_function_eV": {"clean": 5.15, "with_it": 4.75}, "d_band_centre_of_the_bonded_atoms_when_clean_eV": -1.68, "largest_move_of_a_slab_atom_Å": 0.14, "wavenumbers_cm-1": "763i 133 146 278 367 389 463 493 582 661 770 875 934 964 1021 1127 1204 1360 1391 1858 2935 2996 3032 3035", "structure_Å": "C1 0.00 0.00 1.65; H2 1.14 -1.18 1.69; H3 0.47 0.77 2.27; C4 -1.33 -0.44 1.91; H5 -1.94 0.13 2.62; C6 -1.80 -1.76 1.47; H7 -1.13 -2.59 1.74; H8 -2.84 -1.98 1.72; Rh(s) 0.98 -0.90 0.11; Rh(s) -1.19 0.78 0.06; Rh(s) -1.54 -1.75 -0.62"}}, "run_times": ["a search for a fragment's poses with the learned potential PET-MAD (80 atoms): 539 s on 16 vCPUs (Intel Xeon).", "a search for a step's saddles with the learned potential PET-MAD (80 atoms): 395 s on 16 vCPUs (AMD EPYC).", "rev-vdW-DF2 search for a saddle and its ends in our DFT code, with the learned potential PET-MAD choosing the steps (80 atoms): 4,666 s on 16 vCPUs (Intel Xeon).", "rev-vdW-DF2 relaxation of a slab in our DFT code (72 atoms): 34 s on 16 vCPUs (AMD EPYC).", "rev-vdW-DF2 single point on a slab in our DFT code, with a search for lower electronic states, 3 runs (72 to 80 atoms): 25 to 473 s each on 16 vCPUs (AMD EPYC, Intel Xeon).", "r²SCAN+rVV10 single point on a slab in our DFT code, with a search for lower electronic states, 2 runs (72 to 80 atoms): 122 to 187 s each on 16 vCPUs (AMD EPYC).", "optB88-vdW single point on a slab in our DFT code, with a search for lower electronic states, 2 runs (72 to 80 atoms): 38 to 94 s each on 16 vCPUs (AMD EPYC, Intel Xeon).", "RPBE single point on a slab in our DFT code, with a search for lower electronic states, 2 runs (72 to 80 atoms): 29 to 62 s each on 16 vCPUs (AMD EPYC, Intel Xeon).", "searches for saddles and their ends with a learned potential, and not DFT (80 atoms): 17 s on one shared H100.", "rev-vdW-DF2 force constants of an adsorbate by finite differences in our DFT code, 2 runs (80 atoms): 549 to 609 s each on 16 vCPUs (AMD EPYC, Intel Xeon)."]}